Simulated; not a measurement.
{"formula": "SrBr3", "space_group": "Pmmn", "property": "relaxed structure and formation energy", "method": {"name": "r²SCAN+rVV10", "program": "dft", "known_error": "On layered crystals in our tests, it missed measured formation enthalpies by 0.08 eV per atom and volumes by 1.9% on average. Its competing phases and elements may have used any of our builds. Put on one zero, their energies agreed within 0.13 meV per atom in nine of ten, but about one magnetic run in fifty ended in another state."}, "notes": ["The hull is built from a list of measured and predicted phases of these elements, in the same method. Most of those were relaxed by a learned potential and then loosely by DFT, which in a few left the potential's cell as it was.", "The states at the Fermi level are averaged over about 0.1 eV.", "A label such as Br1 counts that element's sites, in the structure's order."], "caution": "Some of these results are doubtful; see the notes after them.", "structure": {"origin_choice": 2, "cell": {"a": 4.48, "b": 5.744, "c": 9.964}, "sites": [["Sr", "2a", 0.25, 0.25, 0.1714], ["Br", "2b", 0.25, 0.75, 0.0461], ["Br", "4e", 0.25, 0.0022, 0.6619]], "relaxed_in": "r²SCAN+rVV10", "before_relaxation": {"source": "a calculated one from the Alexandria database", "space_group": "Pmmn", "origin_choice": 2, "cell": {"a": 4.572, "b": 5.771, "c": 10.775}, "sites": [["Sr", "2a", 0.25, 0.25, 0.1625], ["Br", "2b", 0.25, 0.75, 0.0399], ["Br", "4e", 0.25, 0.0014, 0.6803]]}}, "values": {"formation_energy_eV_per_atom": -1.785, "energy_above_hull_meV_per_atom": 33, "cohesive_energy_eV_per_atom": 3.38, "band_gap_eV": 0.0, "states_at_fermi_level_per_eV_per_atom": 0.11, "unenhanced_sommerfeld_coefficient_mJ_per_K2_per_mol_of_atoms": 0.26, "density_g_per_cm3": 4.24, "volume_Å3_per_atom": 32.05, "magnetic_order": "none", "dimensions_of_bonding": 2, "is_polar": false, "nearest_neighbours_Å": {"Br–Br": 2.85, "Sr–Br": 3.12}, "neighbours": {"Sr": "8 Br (2 at 3.12, 2 at 3.13 and 4 at 3.14 Å)", "Br1": "4 Sr (2 at 3.12 and 2 at 3.13 Å)", "Br2": "2 Br at 2.85 and 2.90 Å and 2 Sr at 3.14 Å"}, "lowest_mixture_of_other_formulas": [{"formula": "SrBr2", "space_group": "P4/n", "share_of_atoms": 0.75, "formation_energy_eV_per_atom": -2.424, "structure_is_from": "the Materials Project"}, {"formula": "Br2", "share_of_atoms": 0.25}], "energy_above_that_mixture_meV_per_atom": 33}, "notes_on_the_results": {"notes": ["DFT reaches this structure both by itself and after a learned potential has taken the relaxation's first steps. No distortion of lower symmetry was looked for, except any that an order of spins or orbitals brings, so the crystal may be unstable against one.", "Through its 8 Br, Sr shares faces with 2 Sr, edges with 4 Sr, and corners with 2 Sr.", "The strongest bonds, judged by their lengths, form layers, and the shortest contact between those is Br–Br at 3.93 Å.", "The formation energy is relative to fcc Sr (ferromagnetic in r²SCAN+rVV10, unlike the real metal; the moments lower that metal by about 8 meV per Sr atom) and solid Br₂.", "Another structure of this formula, one from Alexandria in space group P2_1/m, lies 9 meV per atom below the crystal. That structure has a formation energy of −1.793 eV per atom and 31.0 Å³ per atom, and is listed with 8 atoms in its primitive cell. On its own mesh of k-points, that structure's gap is zero in r²SCAN+rVV10.", "No moments survive from a start with parallel spins.", "In our runs, under 1% of the halogen-rich crystals that began from a measured structure were metals without moments. So the real crystal may distort, split its valences or take moments, and have a gap, though HSE06 seldom opened one in such a metal's own structure."]}, "run_times": {"relaxation_and_ground_state": ["The learned potential PET-MAD, first guess at the structure, which DFT may not use (8 atoms): 10 s on 4 vCPUs (Intel Xeon).", "r²SCAN+rVV10 single point, 4 runs (8 atoms): from 7 s (36 k-points, spin-polarised) to 10 s (105 k-points, spin-polarised, light settings) on 4 vCPUs, summing to 34 s.", "r²SCAN+rVV10 relaxation, 2 runs (8 atoms): 10 s (150 k-points, 7 steps) and 10 s (336 k-points, 4 steps) on 16 vCPUs (AMD EPYC).", "r²SCAN+rVV10 relaxation, 2 runs (8 atoms, 60 k-points): 11 s (4 steps) and 13 s (5 steps) on 4 vCPUs (AMD EPYC).", "r²SCAN+rVV10 single point with band energies (8 atoms, 180 k-points, bands at 170 k-points): 7 s on 16 vCPUs (AMD EPYC).", "Together these used 12 vCPU-minutes."]}}